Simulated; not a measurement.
{"formula": "HfZrTi", "space_group": "P6_3/mmc", "property": "electric field gradients and quadrupole couplings", "method": {"name": "r²SCAN", "program": "dft", "known_error": "In our tests on 74 crystals, none a known magnet or with a U, 83 quadrupole couplings lay typically 10% from the measured ones, but small ones can be far off, and in four salts with nearly degenerate d orbitals Fe's Mössbauer splittings were mostly 1.6 to 3 times too large."}, "notes": ["The gradients are for atoms at rest. Vzz is the tensor's principal value of largest size. A coupling is the size of eQVzz/h, for the isotope's tabulated quadrupole moment Q (Stone, IAEA, INDC(NDS)-0833, 2021).", "Spin–orbit coupling is left out, which can move the gradients at and beside Hf. In our tests it moved some heavy elements' by next to nothing, and Bi's in Bi₂Se₃ by over half.", "The gradients are those of the magnetic state, whose order, uneven filling of the orbitals or slight distortion can give a site a gradient or an asymmetry that the structure's symmetry forbids. Where it makes a site's atoms differ, the largest is given. An NQR line leaves out the hyperfine field of that order, which would split it."], "caution": "Some of these results are doubtful; see the notes after them.", "structure": {"cell": {"a": 4.867, "c": 6.096}, "sites": [["Hf", "2a", 0, 0, 0], ["Zr", "2c", "1/3", "2/3", 0.25], ["Ti", "2d", "1/3", "2/3", 0.75]], "relaxed_in": "r²SCAN", "starting_structure": "a calculated one from the Open Quantum Materials Database"}, "values": {"sites": {"Hf": {"Vzz_1e21_V_per_m2": -4.35, "asymmetry": 0.0, "isotope": "177Hf", "quadrupole_coupling_size_MHz": 354, "highest_NQR_line_MHz": 75.9}, "Zr": {"Vzz_1e21_V_per_m2": -4.68, "asymmetry": 0.0, "isotope": "91Zr", "quadrupole_coupling_size_MHz": 19.9, "highest_NQR_line_MHz": 5.97}, "Ti": {"Vzz_1e21_V_per_m2": -0.67, "asymmetry": 0.0, "Vzz_axis": "along c (towards a neighbouring Zr)", "isotope": "49Ti", "quadrupole_coupling_size_MHz": 4.02, "highest_NQR_line_MHz": 0.861}}}, "ground_state": {"method": "r²SCAN", "program": "dft", "energy_above_hull_meV_per_atom": 16, "magnetic_order": "antiferromagnetic", "kind_of_order_is_decided_in_this_method": false}, "notes_on_the_results": {"notes": ["At Hf and Zr, a coarser mesh of k-points may change the gradient by up to a quarter, or by 0.04 × 10²¹ V/m² where it is small.", "The remaining notes are on the crystal's structure and ground state.", "The magnetic order is undecided, since the lowest states are too close to rank with confidence. Only some starts reach its moments, and DFT often gives such a metal moments that the real one lacks, so this one's may not be real."]}, "run_times": {"this_property": ["r²SCAN single point with electric field gradients, 2 runs (6 atoms, spin-polarised): 84 s (1,859 k-points) and 2.3 min (4,046 k-points) on 16 vCPUs (AMD EPYC)."]}}